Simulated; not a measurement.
{"formula": "Cs2KMoF6", "space_group": "Fm-3m", "property": "band gap and magnetic moments under pressure", "method": {"name": "r²SCAN+U (U = 2.7 eV on Mo), from cells of slightly less and more volume with the shape and atoms relaxed, at 0 K", "program": "dft", "known_error": "In our tests of r²SCAN on nine mostly stiff crystals without moments, the gap's dE/d ln V was on average 1.0 eV from the measured one and its dE/dP 7 meV per GPa, though a soft crystal's error per GPa can be many times that, and those tests say nothing of a magnet's slopes."}, "notes": ["The remaining notes are on the crystal's structure and ground state.", "The gap in r²SCAN+U may be too narrow, but a U on Mo or W can also open a gap in a crystal that is really a metal.", "r²SCAN+U can choose the wrong magnetic order, or give one to a crystal that really has none."], "caution": "The crystal's structure or ground state is in some doubt; see the notes after the results.", "structure": {"cell": {"a": 9.219}, "sites": [["Cs", "8c", 0.25, 0.25, 0.25], ["K", "4a", 0, 0, 0], ["Mo", "4b", 0.5, 0.5, 0.5], ["F", "24e", 0.2758, 0, 0]], "relaxed_in": "r²SCAN+U (U = 2.7 eV on Mo)", "starting_structure": "a calculated one from the Materials Project"}, "values": {"gap_slope_with_pressure_meV_per_GPa": 102, "gap_slope_with_log_volume_eV": -3.9, "least_direct_gap_slope_with_log_volume_eV": -4.2, "log_moment_slope_with_log_volume": 0.01, "hydrostatic_bulk_modulus_GPa": 38.4}, "ground_state": {"method": "r²SCAN+U", "program": "dft", "energy_above_hull_meV_per_atom": 0, "band_gap_eV": 4.5, "magnetic_order": "ferromagnetic", "kind_of_order_is_decided_in_this_method": false}, "notes_on_the_results": {"notes": ["With 2% less and more volume (steps of 0.02 in ln V), and the shape and atoms relaxed, in the same magnetic order, the pressure changes by +0.81 and −0.72 GPa, which is a bulk modulus of 38.4 GPa.", "The r²SCAN+U gap changes by +78 meV when squeezed and by −78 meV when stretched, so dE/d ln V is −3.90 eV and dE/dP is 101.5 meV per GPa.", "The least direct gap changes by +84 meV when squeezed and by −84 meV when stretched, so its dE/d ln V is −4.20 eV and its dE/dP is 109.4 meV per GPa.", "The integral of the spin density's size, which is 0.31 μB per atom, changes by −0.03% when squeezed and by +0.03% when stretched, so d ln m/d ln V is 0.01. The net moment doesn't change.", "The remaining notes are on the crystal's structure and ground state.", "The magnetic order is undecided, since the lowest states are too close to rank with confidence.", "The gap depends on the order: in r²SCAN+U and on the same k-points, another state, with opposed spins and no net moment, has a gap that is 0.09 eV wider."]}, "run_times": {"this_property": ["r²SCAN+U relaxation in a fixed cell, 3 runs (10 atoms, 6×6×6 k-mesh, spin-polarised): from 9 s (2 steps) to 10 s (3 steps) on 16 vCPUs (AMD EPYC), summing to 29 s.", "r²SCAN+U single point with band energies, 3 runs (10 atoms, 6×6×6 k-mesh, spin-polarised): from 13 s to 15 s (both of those: bands at 23 k-points) on 4 vCPUs (AMD EPYC), summing to 42 s.", "Together these used 11 vCPU-minutes."]}}